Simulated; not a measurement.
{"material": "amorphous Al₈₉Si₁₁ oxynitride with 45% N", "family": "amorphous high-κ oxides", "design": {"base": "Al", "second": "Si", "second_percent": 11, "third": null, "third_percent": 0, "fourth": null, "fourth_percent": 0, "nitrogen": 45}, "nominal_atomic_percent": {"Al": 39.22, "N": 25.17, "O": 30.76, "Si": 4.85}, "method": "The learned potential PET-MAD-S 1.6 cooled 6 melts of about 101 atoms (starting temperature 3500 to 4000 K) at 78 to 230 K/ps, with its pressure corrected to DFT's, to 45% of their starting temperature, and then to 300 K in a few ps. r²SCAN+rVV10 then relaxed each glass's atoms and volume at 0 K. Springs kept the hot anions from pairing. So fast a quench leaves more disorder than a real glass has, and the composition may really crystallise or unmix. VASP then calculated the cells in r²SCAN+rVV10 at one k-point, without spin. A cell counts as relaxed if no force is over 0.15 eV/Å. A learned potential proposes how the ions follow a strain or a field, and directions in which it slides are pinned. That can leave one cell's modulus a fifth too high. The moduli are Voigt's averages, an upper bound. Neighbours are counted within 1.32 times the cation's usual distance to its three nearest anions, and their means are over the cations. The mean bond length averages each kind of bond's median. The formation energy is from the elements' crystals and molecules, whose runs had their own cutoff and k-meshes, with no correction. The electrons' responses are plain r²SCAN's. The spectrum is of independent electrons on a finer mesh, with the empty bands raised by HSE06's shift. Tauc's line is fitted where α is 30,000 to 200,000 per cm, and no gap is given where it ends well below the cells' lowest transitions. The index is at 633 nm, from ε∞ in a finite field, with that spectrum's dispersion.", "check_against_measurements": {"summary": "Against measurements on dense films and bulk glasses of oxides and oxynitrides, this method's mean error, and its root-mean-square error in a change, were: density 1% low and 5% (45 cases); Young's modulus 18% low and 21% (29 cases); index 1% high and 3% (34 cases); dielectric constant κ 3% low and 37% (76 cases); Tauc gap 13% low and 23% (31 cases, and 1 with no value). Over amorphous materials of all sorts, they were 1% high and 2% for 50 bond lengths, and 1% high and 13% for 53 coordination numbers. No formation energy or thermal conductivity was compared.", "properties": {"density": {"bar": "met", "least_change_taken_as_resolved": "12%"}, "Young's modulus": {"bar": "missed, with an error in a change of 21% (23% among films), against a bar of 11% and 64% for predicting no change", "least_change_taken_as_resolved": "26%"}, "refractive index": {"bar": "missed, with an error in a change of 4.1% among films, against a bar of 3.5% and 19% for predicting no change", "least_change_taken_as_resolved": "7%"}, "dielectric constant κ": {"bar": "missed, with an error in a change of 37% (45% among films), against a bar of 15% and 90% for predicting no change", "least_change_taken_as_resolved": "57%"}, "Tauc gap": {"bar": "missed, with an error in a change of 23%, against a bar of 9% and 39% for predicting no change", "least_change_taken_as_resolved": "26%"}, "mean bond length": {"bar": "missed, with an error in a change of 2.7% among films, against a bar of 2% and 22% for predicting no change", "least_change_taken_as_resolved": "4%"}, "mean coordination number": {"bar": "missed, with an error in a change of 13% (15% among films), against a bar of 10% and 69% for predicting no change", "least_change_taken_as_resolved": "17%"}}}, "density_g_per_cm3": {"mean": 3.126, "standard_error": 0.028, "cells": 6}, "youngs_modulus_gpa": {"mean": 198.931, "standard_error": 4.059, "cells": 6}, "refractive_index": {"mean": 1.871, "standard_error": 0.008, "cells": 4}, "static_dielectric_constant": {"mean": 9.471, "standard_error": 0.491, "cells": 4}, "tauc_gap_ev": {"mean": 4.526, "standard_error": 0.103, "cells": 4}, "mean_coordination": {"mean": 4.218, "standard_error": 0.018, "cells": 6}, "mean_bond_length_angstrom": {"mean": 1.83, "standard_error": 0.003, "cells": 6}, "formation_energy_ev_per_atom": {"mean": -2.295, "standard_error": 0.009, "cells": 6}, "reuss_lower_bound_on_youngs_modulus_gpa": 189.833, "neighbours": {"Al": {"N": {"number": 2.055, "median_distance_angstrom": 1.88}, "O": {"number": 2.191, "median_distance_angstrom": 1.813}}, "N": {"Al": {"number": 3.191, "median_distance_angstrom": 1.88}, "Si": {"number": 0.513, "median_distance_angstrom": 1.714}}, "O": {"Al": {"number": 2.78, "median_distance_angstrom": 1.813}, "Si": {"number": 0.226, "median_distance_angstrom": 1.684}}, "Si": {"N": {"number": 2.6, "median_distance_angstrom": 1.714}, "O": {"number": 1.4, "median_distance_angstrom": 1.684}}}, "spectrum": {"note": "Near and below the gap it includes the defect states that so fast a quench leaves.", "photon_energy_ev": [3.5, 4.0, 4.5, 5.0, 5.5, 6.0, 6.5, 7.0, 7.5], "epsilon_2": [0.0, 0.014, 0.056, 0.166, 0.285, 0.492, 0.824, 1.239, 1.696]}, "notes_on_the_results": {"remarks": ["1 of the 6 melts showed Bragg peaks at first, and ended amorphous only when cooled again, faster.", "HSE06's highest filled and lowest empty levels at Γ, which may be a defect's, lie 4.32, 3.88, 4.08, 3.64 eV apart in the cells. It puts the six levels on each side of the gap 0.88 eV further apart, on average, than r²SCAN does.", "Tauc's line is fitted to the cells' mean r²SCAN spectrum of independent electrons, raised by that much, where α is 30,000 to 200,000 cm⁻¹. α first reaches 10,000 cm⁻¹ at 4.80 eV and 100,000 cm⁻¹ at 6.35 eV.", "The cells' own indices are 1.876, 1.864, 1.853, 1.891, and those cells' mean density is 3.123 g/cm³."]}, "run_times": ["melt and quench on the learned potential PET-MAD-S 1.6 (with VASP's single points, to correct its pressure), 6 runs (100 to 102 atoms): 7,725 to 9,375 s each on 4 vCPUs (AMD EPYC).", "r²SCAN+rVV10 relaxation in VASP, 6 runs (100 to 102 atoms): 278 to 543 s each on 16 vCPUs (AMD EPYC).", "r²SCAN response to a field in VASP, 4 runs (100 to 102 atoms): 643 to 919 s each on 16 vCPUs (AMD EPYC).", "r²SCAN+rVV10 force constants in VASP, 4 runs (100 to 102 atoms): 353 to 918 s each on 16 vCPUs (AMD EPYC).", "r²SCAN+rVV10 elastic constants in VASP, 6 runs (100 to 102 atoms): 479 to 974 s each on 16 vCPUs (AMD EPYC, Intel Xeon).", "HSE06 levels in VASP, 4 runs (100 to 102 atoms): 74 to 108 s each on 16 vCPUs (AMD EPYC, Intel Xeon).", "r²SCAN optical spectrum in VASP, 4 runs (100 to 102 atoms): 295 to 446 s each on 16 vCPUs (AMD EPYC, Intel Xeon)."]}